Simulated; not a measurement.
{"formula": "NdTm3S6", "space_group": "P2_1/m", "property": "refractive index and optical absorption", "method": {"name": "r²SCAN by independent particles, moved to HSE06's gap, without excitons, local fields, phonons or spin–orbit coupling", "program": "our DFT code"}, "notes": ["The 4f electrons of Nd and Tm are held in the core, so every transition from or to them is missing, and the real crystal can absorb light below these onsets.", "The onsets share the error of HSE06's gap. In our tests on six semiconductors with 4f electrons in the core, HSE06's gap was narrower than the measured one, mostly an edge of absorption, by 0.35 eV on average and by up to 0.6.", "The remaining notes are on the crystal's structure and ground state.", "Nd and Tm are calculated as trivalent, with their 4f electrons held in the core, so those moments and levels are left out. Their PAW files are pslibrary's, regenerated with an added f projector that was set by agreement with VASP.", "Tm's empty 4f level may really lie below the conduction band, and narrow the gap.", "The gap in r²SCAN is typically 20 to 30% too narrow, by our tests."], "caution": "Some of these results are doubtful; see the notes after them.", "values": {"refractive_index_at_long_wavelengths": 2.5, "electronic_permittivity": 6.23, "refractive_index_at_589_nm": 2.66, "refractive_index_at_589_nm_by_polarisation": {"at 9° from a": 2.64, "along b": 2.67, "nearly perpendicular to the ab plane": 2.68}, "birefringence_at_long_wavelengths": 0.023, "birefringence_at_589_nm": 0.035, "abbe_number": null, "onset_of_direct_absorption_at_1_per_μm_eV": 2.48, "onset_above_band_gap_eV": 0.69, "onset_of_direct_absorption_at_10_per_μm_eV": 3.87, "direct_absorption_at_589_nm_per_μm": 0.05, "efficiency_of_an_ideal_solar_cell_0.5_μm_thick_by_direct_absorption_percent": 10.0}, "structure": {"cell": {"a": 10.956, "b": 3.937, "c": 11.219, "beta": 108.9}, "sites": [["Nd", "2e", 0.0495, 0.25, 0.1957], ["Tm", "2e", 0.1614, 0.25, 0.5871], ["Tm", "2e", 0.4419, 0.25, 0.333], ["Tm", "2e", 0.6798, 0.25, 0.0017], ["S", "2e", 0.1193, 0.25, 0.9637], ["S", "2e", 0.394, 0.25, 0.558], ["S", "2e", 0.4775, 0.25, 0.1118], ["S", "2e", 0.7332, 0.25, 0.7714], ["S", "2e", 0.8019, 0.25, 0.2513], ["S", "2e", 0.9183, 0.25, 0.5925]], "relaxed_in": "r²SCAN", "starting_structure": "a calculated one from the Materials Project"}, "ground_state": {"method": "r²SCAN", "program": "our DFT code", "energy_above_hull_meV_per_atom": 0, "magnetic_order_without_4f_moments": "none"}, "notes_on_the_results": {"notes": ["Every transition is moved up by 0.47 eV, which makes the least direct gap 1.79 eV, as in HSE06. That is also its band gap.", "The transition across r²SCAN's least direct gap, at Γ, is forbidden or nearly so: its Kane energy 2|p|²/m is under 0.01 eV. The first transition at that point whose mean Kane energy is 1 eV or more lies 1.45 eV higher.", "Direct absorption that is under 1 per μm, but can still matter in a thick piece, begins at the least direct gap of 1.79 eV.", "Some polarisation reaches 1 per μm at 2.34 eV, and at 2.60 eV all of them do, a spread of 0.26 eV. The first polarisation lies at 23° from c and the last along b, 90° apart.", "Up to 9 eV, the mean ε₂, smoothed, has a peak of 9.5 at 5.6 eV.", "Light of 589 nm lies above the direct gap, so the index there is the real part of a complex one, which we haven't tested and which can change fast with the wavelength. The mean index rises by 0.1554 from 656 to 486 nm, for an Abbe number of 10.7, which doesn't count, since the crystal absorbs at or near those wavelengths.", "Sunlight (AM1.5G) offers 19.9 mA/cm² above the band gap of 1.79 eV, of which a film 500 nm thick on a mirror, with no reflection at its front, absorbs 7.4. With only the radiative loss of a perfect absorber with that gap, a film's efficiency would be 10.0%."], "on_the_method": {"known_error": "We have no test with 4f electrons held in the core, and in our tests on 54 other crystals with direct gaps over 1.2 eV, it missed the refractive index measured below the gap by 3% on average."}}, "run_times": {"this_property": ["Our DFT code, HSE06 single point with band energies (20 atoms, 48 k-points, bands at 2 k-points): 4.2 min on 32 vCPUs (AMD EPYC).", "Our DFT code, r²SCAN single point with independent-particle optics, 2 runs (20 atoms, 48 k-points): 31 s (1 k-point for the optics, 70 empty bands) and 15 min (125 empty bands) on 4 vCPUs (AMD EPYC).", "Together these used 3.2 vCPU-hours."]}}